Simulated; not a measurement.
{"material": "LaZn₅ on Ge(001)", "family": "metallic compounds on silicon and germanium", "design": {"semiconductor": "Ge", "face": "(001)", "contact": "LaZn5"}, "name": "LaZn₅ on Ge(001)", "semiconductor": "Ge", "semiconductor_face": "(001)", "contact": "LaZn5", "contact_structure": "relaxed from COD 2233312", "contact_space_group": "P6/mmm", "spin": "none, so any magnetic order is left out", "terminating_element": null, "segregated_element": null, "method": "Periodic cells of alternating semiconductor and contact, each with two interfaces and its own orientation of the contact, which takes the strain. The learned potential PET-MAD chose each cell's endings and arrangement. Our DFT code then relaxed all but the semiconductor's middle in r²SCAN (PAW, 480 eV). A barrier joins r²SCAN's Fermi level to the bulk's HSE06 band edges through the electrostatic potential in that middle, with spin–orbit coupling in the valence edge. It and the interface energy are means of the cell's two interfaces. The interface energy is against the bulk semiconductor and the strained contact, whose strain energy is the learned potential's, at the chemical potentials given, and against the pure element for any added atoms. A relaxation has settled once its forces are under 0.12 eV/Å and the next step promises under 0.03 eV, or once they are under 0.35 eV/Å and two steps have gained under 0.03 eV.", "check_against_measurements": {"summary": "This method failed its comparison with measurements on such contacts. Against published barriers of 12 compound contacts on Si and Ge, half of them sputtered nitrides and most with one reading, it was 0.30 eV off (root mean square). The difference between two contacts was 0.36 eV off, which is worse than the 0.26 eV of predicting none, and had the right sign in only 7 of 18 pairs that differ by 0.2 eV or more. Three of the nitrides, including the worst miss, had an amorphous layer at the interface, which the calculation lacks, but it fails without them too. SiGe and interface energies are unchecked. So these values are this method's, and aren't known to be a real contact's.", "properties": {}}, "known_limit": "In the comparison with measurements, six of the seven contacts on Ge whose electron barriers were calculated under 0.35 eV measure 0.49 to 0.60 eV. So a low calculated electron barrier on Ge, or a high one for holes, is probably not a real contact's.", "notes": ["every interface is clean and at 0 K; the search lets the outer 3 to 4 Å of each crystal mix, which for a reactive metal can take up most or all of the contact, as that may be only 11 Å thick", "the search is short and can miss the lowest arrangement, and the barriers have no image lowering or band bending", "the k-mesh is shifted to leave out the zone's centre, so states at a band's very edge aren't sampled; a negative barrier means that the Fermi level lies in the band, and its size is rough", "VASP supplied the band edges' small steps from the k-mesh to the true extrema, and the spin–orbit shift"], "caution": "Some of these results are doubtful; see the notes after them.", "electron_barrier_eV": 0.41, "hole_barrier_eV": 0.25, "hse06_band_gap_eV": 0.65, "interface_energy_J_per_m2": 0.4, "values_are": "means over the cells", "cells_without_a_result": 0, "barrier_standard_error_eV": 0.1, "barrier_standard_error_is": "from the difference between a cell's two interfaces", "chemical_potentials_against_the_elements_eV": {"Ge": 0.0, "La": -1.05, "Zn": -0.21}, "cells": [{"contact_face": "(11-20)", "contact_strains_percent": [6.7, -4.5], "area_angstrom2": 80.5, "formula": "Ge79La15Zn51", "electron_barrier_eV": 0.43, "hole_barrier_eV": 0.22, "interface_energy_J_per_m2": 0.29, "rough_electron_barriers_at_the_semiconductors_upper_and_lower_faces_from_the_field_in_its_middle_eV": [0.13, 0.74], "depth_of_the_deepest_atom_whose_bonding_differs_from_the_bulks_angstrom": 4.2, "k_mesh": [4, 4, 1], "largest_force_eV_per_angstrom": 0.07, "relaxation_settled": true, "thickest_mixed_layer_angstrom": 2.8, "contact_atoms": 66, "contact_atoms_over_3.6_angstrom_from_the_semiconductors": 36, "structure_from_the_learned_potential": {"lattice_angstrom": [[4.013, 8.027, 0.0], [-8.027, 4.013, 0.0], [-3.947, -0.819, 37.81]], "species": ["Zn", "Zn", "La", "La", "Zn", "Zn", "Zn", "Zn", "Zn", "Zn", "Zn", "Zn", "Zn", "Zn", "Zn", "Ge", "Ge", "Ge", "La", "Zn", "La", "Ge", "Ge", "Ge", "La", "Ge", "Ge", "Ge", "Ge", "Ge", "Ge", "Ge", "Ge", "Ge", "Ge", "Ge", "Ge", "Ge", "Ge", "Ge", "Ge", "Ge", "Ge", "Ge", "Ge", "Ge", "Ge", "Ge", "Ge", "Ge", "Ge", "Ge", "Ge", "Ge", "Ge", "Ge", "Ge", "Ge", "Ge", "Ge", "Ge", "Ge", "Ge", "Ge", "Ge", "Ge", "Ge", "Ge", "Ge", "Ge", "Ge", "Ge", "Ge", "Ge", "Ge", "Ge", "Ge", "Ge", "Ge", "Ge", "Ge", "Ge", "Ge", "Ge", "Ge", "Ge", "Ge", "Ge", "Ge", "Ge", "La", "La", "Ge", "Ge", "Ge", "Ge", "Ge", "Ge", "La", "La", "Zn", "Zn", "Ge", "Ge", "Zn", "Zn", "Zn", "Zn", "Zn", "Zn", "Zn", "Zn", "La", "Zn", "Zn", "La", "Zn", "Zn", "Zn", "Zn", "Zn", "La", "La", "Zn", "Zn", "Zn", "Zn", "Zn", "Zn", "Zn", "Zn", "Zn", "Zn", "La", "La", "Zn", "Zn", "Zn", "Zn", "Zn", "Zn", "Zn", "Zn", "Zn", "Zn"], "cartesian_positions_angstrom": [[-1.534, 6.83, -16.285], [-3.568, 2.865, -16.106], [3.414, 7.036, -16.167], [1.411, 2.929, -16.089], [-3.813, 5.498, -16.044], [-1.331, 4.226, -16.017], [-1.853, 9.538, -15.903], [0.523, 8.282, -15.527], [-1.499, 1.82, -14.962], [0.442, 5.736, -14.804], [-5.562, 3.957, -14.787], [-3.409, 7.729, -14.74], [-5.381, 9.014, -13.943], [-0.326, 9.922, -13.599], [0.477, 1.039, -13.609], [-5.098, 6.193, -13.471], [-3.146, 10.288, -13.506], [-1.078, 7.445, -13.439], [-2.454, 4.559, -13.057], [0.735, 3.963, -12.764], [1.919, 7.886, -12.392], [0.077, 2.01, -11.345], [-0.196, 5.9, -11.334], [-3.98, 2.618, -11.261], [-3.743, 8.07, -11.313], [-2.026, 10.167, -10.023], [-5.849, 6.055, -10.044], [2.08, 5.969, -10.048], [-2.26, 5.838, -9.969], [-1.987, 2.038, -9.957], [-1.949, 8.02, -8.601], [2.016, 7.983, -8.59], [-6.008, 4.083, -8.546], [1.988, 4.009, -8.545], [-1.994, 3.98, -8.435], [-3.982, 8.05, -7.153], [4.019, 8.037, -7.135], [0.021, 8.01, -7.134], [-4.036, 4.004, -7.073], [0.026, 4.024, -7.065], [-0.006, 10.013, -5.682], [-4.01, 6.043, -5.693], [-4.008, 10.043, -5.698], [0.0, 1.998, -5.679], [0.003, 6.034, -5.67], [2.007, 6.02, -4.257], [-2.007, 2.007, -4.257], [-2.007, 6.02, -4.257], [-2.007, 10.033, -4.257], [-6.02, 6.02, -4.257], [2.007, 8.027, -2.838], [-2.007, 4.013, -2.838], [-2.007, 8.027, -2.838], [-6.02, 4.013, -2.838], [-6.02, 8.027, -2.838], [-4.013, 8.027, -1.419], [0.0, 0.0, -1.419], [0.0, 4.013, -1.419], [0.0, 8.027, -1.419], [-4.013, 4.013, -1.419], [-4.013, 10.033, 0.0], [0.0, 2.007, 0.0], [0.0, 6.02, 0.0], [0.0, 10.033, 0.0], [-4.013, 6.02, 0.0], [-2.007, 6.02, 1.419], [-2.007, 10.033, 1.419], [-6.02, 6.02, 1.419], [2.007, 6.02, 1.419], [-2.007, 2.007, 1.419], [-2.007, 8.027, 2.838], [-6.02, 4.013, 2.838], [-6.02, 8.027, 2.838], [2.007, 8.027, 2.838], [-2.007, 4.013, 2.838], [0.0, 4.013, 4.257], [0.0, 8.027, 4.257], [-4.013, 4.013, 4.257], [-4.013, 8.027, 4.257], [0.0, 0.0, 4.257], [-0.037, 6.042, 5.624], [0.008, 10.027, 5.652], [-3.969, 6.03, 5.745], [-4.042, 10.03, 5.736], [-0.033, 1.974, 5.709], [-1.884, 6.153, 7.197], [-2.088, 1.956, 7.183], [-6.068, 6.113, 7.193], [1.823, 6.051, 7.203], [-1.875, 9.982, 7.191], [-3.968, 11.968, 8.486], [-3.864, 7.989, 8.61], [-1.474, 4.022, 8.415], [-4.98, 4.092, 8.373], [1.082, 4.088, 8.642], [1.131, 8.025, 8.706], [-1.13, 9.047, 9.568], [-3.506, 5.27, 10.055], [-0.686, 6.177, 10.57], [-2.575, 2.265, 10.771], [-5.599, 3.505, 10.749], [2.058, 4.631, 10.972], [-3.692, 9.948, 11.084], [0.124, 0.971, 11.299], [-5.532, 6.158, 11.36], [-1.505, 9.136, 12.271], [2.447, 7.147, 12.234], [0.499, 3.24, 12.458], [-3.522, 5.087, 12.558], [0.773, 5.546, 13.475], [-1.697, 6.742, 13.555], [-1.191, 1.431, 13.624], [-4.424, 8.152, 13.588], [-3.74, 2.685, 13.647], [0.536, 8.122, 13.605], [-6.455, 3.998, 13.742], [-1.468, 4.084, 13.779], [-1.428, 9.051, 15.013], [-3.427, 5.098, 15.089], [2.535, 7.072, 15.014], [0.577, 3.093, 15.06], [-0.407, 6.074, 16.295], [-2.428, 2.057, 16.351], [2.322, 4.712, 16.401], [0.258, 0.713, 16.376], [-3.452, 10.085, 16.331], [-5.453, 6.092, 16.366], [-3.15, 7.451, 16.376], [-5.126, 3.405, 16.392], [2.575, 7.068, 17.704], [0.569, 3.081, 17.71], [-1.447, 9.09, 17.678], [-3.457, 5.096, 17.714], [-4.424, 8.08, 19.169], [-6.486, 4.064, 19.034], [-1.736, 6.747, 18.917], [-3.765, 2.749, 18.999], [0.567, 8.1, 19.015], [-1.448, 4.088, 19.037], [0.873, 5.432, 19.01], [-1.148, 1.426, 19.061], [-1.481, 9.13, 20.288], [-3.44, 5.112, 20.366], [2.541, 7.082, 20.388], [0.535, 3.103, 20.397]]}, "structure_relaxed_in_r2scan": {"lattice_angstrom": [[4.013, 8.027, 0.0], [-8.027, 4.013, 0.0], [-3.926, -0.86, 37.894]], "species": ["Zn", "Zn", "La", "La", "Zn", "Zn", "Zn", "Zn", "Zn", "Zn", "Zn", "Zn", "Zn", "Zn", "Zn", "Ge", "Ge", "Ge", "La", "Zn", "La", "Ge", "Ge", "Ge", "La", "Ge", "Ge", "Ge", "Ge", "Ge", "Ge", "Ge", "Ge", "Ge", "Ge", "Ge", "Ge", "Ge", "Ge", "Ge", "Ge", "Ge", "Ge", "Ge", "Ge", "Ge", "Ge", "Ge", "Ge", "Ge", "Ge", "Ge", "Ge", "Ge", "Ge", "Ge", "Ge", "Ge", "Ge", "Ge", "Ge", "Ge", "Ge", "Ge", "Ge", "Ge", "Ge", "Ge", "Ge", "Ge", "Ge", "Ge", "Ge", "Ge", "Ge", "Ge", "Ge", "Ge", "Ge", "Ge", "Ge", "Ge", "Ge", "Ge", "Ge", "Ge", "Ge", "Ge", "Ge", "Ge", "La", "La", "Ge", "Ge", "Ge", "Ge", "Ge", "Ge", "La", "La", "Zn", "Zn", "Ge", "Ge", "Zn", "Zn", "Zn", "Zn", "Zn", "Zn", "Zn", "Zn", "La", "Zn", "Zn", "La", "Zn", "Zn", "Zn", "Zn", "Zn", "La", "La", "Zn", "Zn", "Zn", "Zn", "Zn", "Zn", "Zn", "Zn", "Zn", "Zn", "La", "La", "Zn", "Zn", "Zn", "Zn", "Zn", "Zn", "Zn", "Zn", "Zn", "Zn"], "cartesian_positions_angstrom": [[-1.542, 6.846, -16.239], [-3.574, 2.891, -16.077], [3.396, 7.088, -16.154], [1.38, 2.943, -16.135], [-3.838, 5.531, -16.003], [-1.373, 4.272, -15.893], [-1.86, 9.558, -15.889], [0.504, 8.308, -15.454], [-1.522, 1.863, -14.906], [0.449, 5.783, -14.782], [-5.633, 3.983, -14.838], [-3.434, 7.803, -14.75], [-5.39, 9.079, -13.901], [-0.298, 9.991, -13.591], [0.469, 1.05, -13.583], [-5.129, 6.258, -13.451], [-3.084, 10.289, -13.429], [-1.117, 7.531, -13.364], [-2.556, 4.611, -12.958], [0.616, 3.815, -12.934], [1.898, 7.932, -12.306], [0.108, 1.972, -11.282], [-0.127, 5.758, -11.354], [-3.982, 2.627, -11.213], [-3.731, 8.05, -11.287], [-2.057, 10.168, -10.023], [-5.793, 6.024, -10.035], [2.107, 5.943, -10.022], [-2.237, 5.824, -9.971], [-1.978, 2.028, -9.908], [-1.939, 8.017, -8.591], [2.01, 7.96, -8.559], [-5.993, 4.062, -8.525], [1.978, 3.963, -8.515], [-1.976, 3.979, -8.413], [-3.978, 8.035, -7.147], [4.031, 8.028, -7.127], [0.016, 8.008, -7.118], [-4.024, 4.003, -7.065], [0.028, 4.019, -7.032], [-0.005, 10.017, -5.678], [-4.007, 6.037, -5.686], [-4.007, 10.031, -5.697], [-0.003, 1.987, -5.672], [0.003, 6.033, -5.66], [2.007, 6.02, -4.257], [-2.007, 2.007, -4.257], [-2.007, 6.02, -4.257], [-2.007, 10.033, -4.257], [-6.02, 6.02, -4.257], [2.007, 8.027, -2.838], [-2.007, 4.013, -2.838], [-2.007, 8.027, -2.838], [-6.02, 4.013, -2.838], [-6.02, 8.027, -2.838], [-4.013, 8.027, -1.419], [0.0, 0.0, -1.419], [0.0, 4.013, -1.419], [0.0, 8.027, -1.419], [-4.013, 4.013, -1.419], [-4.013, 10.033, 0.0], [0.0, 2.007, 0.0], [0.0, 6.02, 0.0], [0.0, 10.033, 0.0], [-4.013, 6.02, 0.0], [-2.007, 6.02, 1.419], [-2.007, 10.033, 1.419], [-6.02, 6.02, 1.419], [2.007, 6.02, 1.419], [-2.007, 2.007, 1.419], [-2.007, 8.027, 2.838], [-6.02, 4.013, 2.838], [-6.02, 8.027, 2.838], [2.007, 8.027, 2.838], [-2.007, 4.013, 2.838], [0.0, 4.013, 4.257], [0.0, 8.027, 4.257], [-4.013, 4.013, 4.257], [-4.013, 8.027, 4.257], [0.0, 0.0, 4.257], [-0.047, 6.037, 5.609], [0.016, 10.036, 5.64], [-3.946, 6.026, 5.705], [-3.999, 10.032, 5.743], [-0.024, 1.979, 5.695], [-1.89, 6.158, 7.193], [-2.088, 1.985, 7.158], [-6.028, 6.139, 7.144], [1.828, 6.069, 7.151], [-1.784, 10.149, 7.25], [-3.991, 12.026, 8.465], [-3.858, 8.024, 8.556], [-1.398, 4.033, 8.405], [-5.073, 4.226, 8.53], [1.119, 4.107, 8.585], [1.144, 8.02, 8.681], [-1.068, 9.006, 9.427], [-3.545, 5.414, 10.055], [-0.741, 6.194, 10.576], [-2.613, 2.37, 10.692], [-5.73, 3.494, 10.803], [2.032, 4.621, 10.942], [-3.735, 9.902, 11.044], [0.045, 1.004, 11.275], [-5.598, 6.114, 11.331], [-1.545, 9.163, 12.25], [2.489, 7.141, 12.32], [0.487, 3.219, 12.467], [-3.573, 5.045, 12.516], [0.72, 5.556, 13.404], [-1.72, 6.76, 13.512], [-1.237, 1.464, 13.572], [-4.446, 8.141, 13.61], [-3.738, 2.664, 13.613], [0.516, 8.122, 13.606], [-6.501, 3.992, 13.788], [-1.493, 4.099, 13.705], [-1.434, 9.06, 15.04], [-3.448, 5.081, 15.067], [2.519, 7.056, 15.054], [0.554, 3.078, 15.064], [-0.422, 6.066, 16.278], [-2.434, 2.034, 16.356], [2.332, 4.682, 16.506], [0.274, 0.687, 16.479], [-3.445, 10.074, 16.322], [-5.458, 6.074, 16.362], [-3.192, 7.453, 16.433], [-5.144, 3.412, 16.448], [2.583, 7.058, 17.75], [0.548, 3.088, 17.72], [-1.467, 9.085, 17.731], [-3.455, 5.09, 17.741], [-4.389, 8.056, 19.292], [-6.465, 4.036, 19.159], [-1.686, 6.712, 18.967], [-3.733, 2.718, 19.016], [0.556, 8.093, 19.114], [-1.453, 4.093, 19.152], [0.876, 5.425, 19.058], [-1.139, 1.416, 19.087], [-1.469, 9.144, 20.368], [-3.454, 5.081, 20.446], [2.545, 7.073, 20.462], [0.534, 3.095, 20.474]]}}, {"contact_face": "(10-10)", "contact_strains_percent": [4.6, 1.3], "area_angstrom2": 96.6, "formula": "Ge93La19Zn66", "electron_barrier_eV": 0.48, "hole_barrier_eV": 0.17, "interface_energy_J_per_m2": 0.43, "k_mesh": [6, 2, 1], "largest_force_eV_per_angstrom": 0.042, "relaxation_settled": true, "thickest_mixed_layer_angstrom": 2.8, "contact_atoms": 85, "contact_atoms_over_3.6_angstrom_from_the_semiconductors": 53, "structure_from_the_learned_potential": {"lattice_angstrom": [[4.013, 4.013, 0.0], [-12.04, 12.04, 0.0], [4.685, -1.872, 38.695]], "species": ["Zn", "Zn", "Zn", "Zn", "Zn", "Zn", "Zn", "Zn", "Zn", "Zn", "Zn", "Zn", "Zn", "Zn", "Zn", "Zn", "Zn", "La", "Ge", "Ge", "La", "Ge", "La", "Ge", "La", "Zn", "Zn", "Ge", "Zn", "La", "Ge", "La", "Ge", "Ge", "Ge", "Ge", "Ge", "Ge", "Ge", "Ge", "Ge", "Ge", "Ge", "Ge", "Ge", "Ge", "Ge", "Ge", "Ge", "Ge", "Ge", "Ge", "Ge", "Ge", "Ge", "Ge", "Ge", "Ge", "Ge", "Ge", "Ge", "Ge", "Ge", "Ge", "Ge", "Ge", "Ge", "Ge", "Ge", "Ge", "Ge", "Ge", "Ge", "Ge", "Ge", "Ge", "Ge", "Ge", "Ge", "Ge", "Ge", "Ge", "Ge", "Ge", "Ge", "Ge", "Ge", "Ge", "Ge", "Ge", "Ge", "Ge", "Ge", "Ge", "Ge", "Ge", "Ge", "Ge", "Ge", "Ge", "Ge", "Ge", "Ge", "Ge", "Ge", "Ge", "Ge", "Ge", "Ge", "Ge", "La", "Ge", "Ge", "Ge", "Ge", "Ge", "Ge", "Ge", "Ge", "Ge", "Zn", "Zn", "La", "La", "La", "Zn", "La", "Zn", "Zn", "Zn", "Zn", "Zn", "Zn", "Zn", "Zn", "Zn", "Zn", "Zn", "Zn", "Zn", "Zn", "Zn", "Zn", "Zn", "Zn", "Zn", "La", "La", "La", "La", "Zn", "Zn", "Zn", "Zn", "Zn", "Zn", "Zn", "Zn", "Zn", "Zn", "Zn", "Zn", "Zn", "Zn", "Zn", "Zn", "Zn", "Zn", "Zn", "Zn", "La", "La", "La", "La", "Zn", "Zn", "Zn", "Zn"], "cartesian_positions_angstrom": [[-10.509, 10.924, -16.581], [-1.611, 1.867, -16.554], [-4.585, 4.862, -16.37], [-7.5, 7.89, -16.188], [-3.087, 9.357, -16.067], [-1.925, 4.435, -16.138], [1.006, 1.518, -15.996], [-0.202, 6.347, -15.869], [-6.021, 12.357, -15.827], [3.035, 3.362, -15.835], [-7.913, 10.416, -15.744], [-4.953, 7.541, -15.615], [-8.814, 12.984, -14.821], [0.683, 3.893, -14.746], [-3.201, 5.879, -14.504], [-4.921, 9.962, -14.427], [0.769, 1.576, -13.513], [-10.325, 10.583, -13.505], [-0.912, 5.552, -13.497], [-6.913, 11.466, -13.519], [-2.083, 2.699, -13.485], [2.9, 3.799, -13.304], [-1.946, 8.573, -13.298], [-4.712, 7.34, -13.021], [-7.482, 8.461, -12.849], [-9.195, 13.516, -12.212], [-4.447, 9.517, -11.696], [-0.125, 6.911, -11.268], [-3.948, 5.598, -11.259], [0.484, 3.871, -11.182], [-8.317, 11.063, -11.161], [-11.696, 12.18, -10.636], [-7.008, 13.24, -10.53], [-2.259, 9.903, -10.272], [-1.904, 2.239, -10.091], [-6.247, 9.916, -10.08], [-2.043, 6.136, -9.946], [-9.501, 13.996, -9.646], [-6.152, 7.871, -8.731], [-6.059, 11.911, -8.626], [-2.138, 8.117, -8.548], [-1.957, 4.127, -8.515], [-9.792, 11.814, -8.464], [2.088, 4.164, -8.436], [-4.047, 11.997, -7.196], [-4.153, 8.002, -7.177], [-0.048, 8.102, -7.162], [-11.896, 12.099, -7.091], [0.032, 4.062, -7.068], [-7.905, 11.968, -6.999], [-8.013, 9.944, -5.665], [-8.017, 14.058, -5.686], [-4.025, 6.048, -5.69], [-4.05, 10.01, -5.727], [0.023, 2.042, -5.657], [0.003, 6.097, -5.692], [-2.007, 10.033, -4.257], [-6.02, 10.033, -4.257], [2.007, 6.02, -4.257], [-2.007, 6.02, -4.257], [-6.02, 14.047, -4.257], [2.007, 2.007, -4.257], [-6.02, 8.027, -2.838], [-6.02, 12.04, -2.838], [-2.007, 4.013, -2.838], [-2.007, 8.027, -2.838], [-10.033, 12.04, -2.838], [2.007, 4.013, -2.838], [0.0, 8.027, -1.419], [-4.013, 8.027, -1.419], [4.013, 4.013, -1.419], [0.0, 4.013, -1.419], [-4.013, 12.04, -1.419], [-8.027, 12.04, -1.419], [-4.013, 6.02, 0.0], [-4.013, 10.033, 0.0], [0.0, 2.007, 0.0], [0.0, 6.02, 0.0], [-8.027, 10.033, 0.0], [-8.027, 14.047, 0.0], [2.007, 6.02, 1.419], [-2.007, 6.02, 1.419], [-6.02, 14.047, 1.419], [2.007, 2.007, 1.419], [-2.007, 10.033, 1.419], [-6.02, 10.033, 1.419], [-2.007, 4.013, 2.838], [-2.007, 8.027, 2.838], [-10.033, 12.04, 2.838], [2.007, 4.013, 2.838], [-6.02, 8.027, 2.838], [-6.02, 12.04, 2.838], [4.013, 4.013, 4.257], [0.0, 4.013, 4.257], [-4.013, 12.04, 4.257], [-8.027, 12.04, 4.257], [0.0, 8.027, 4.257], [-4.013, 8.027, 4.257], [-0.048, 1.996, 5.73], [-0.063, 5.973, 5.705], [-7.888, 10.072, 5.667], [-8.049, 14.04, 5.603], [-4.006, 5.998, 5.709], [-4.05, 10.114, 5.816], [-5.961, 11.217, 7.156], [2.045, 1.89, 7.082], [-1.974, 9.95, 7.174], [-2.054, 5.707, 7.195], [-2.117, 1.921, 7.182], [-10.002, 9.747, 6.867], [-7.287, 8.985, 8.686], [-1.769, 7.805, 8.459], [-10.024, 11.769, 8.355], [1.901, 3.866, 8.548], [-6.03, 11.614, 9.755], [-2.379, 3.744, 8.957], [-3.994, 8.601, 9.523], [-5.632, 6.56, 9.623], [0.095, 0.3, 9.704], [-8.475, 12.035, 10.24], [-3.066, 6.125, 10.076], [0.022, 3.015, 9.946], [-6.712, 14.144, 11.508], [-0.887, 8.049, 11.394], [-3.93, 10.81, 11.73], [-1.389, 4.599, 11.43], [1.997, 5.13, 11.454], [-7.319, 10.27, 11.674], [1.69, 1.635, 11.517], [-4.417, 7.604, 11.833], [-8.795, 12.126, 13.058], [0.082, 3.058, 12.958], [-2.869, 5.984, 13.048], [-6.005, 8.909, 13.267], [2.643, 2.593, 13.775], [-0.385, 5.546, 13.821], [-3.378, 8.502, 14.042], [-6.375, 11.499, 13.933], [0.65, 0.547, 13.832], [-2.4, 3.528, 13.777], [-5.356, 6.469, 13.959], [-8.434, 9.558, 13.951], [2.131, 5.06, 14.595], [-0.853, 8.021, 14.643], [-3.826, 11.088, 14.812], [-6.931, 14.039, 14.651], [0.122, 3.047, 16.087], [-2.834, 6.005, 16.155], [-5.831, 9.059, 16.258], [-8.946, 12.065, 16.119], [3.627, 3.557, 16.09], [0.643, 6.542, 16.118], [-2.326, 9.516, 16.213], [-5.416, 12.554, 16.186], [2.126, 5.038, 17.591], [-0.83, 8.025, 17.659], [-3.842, 11.068, 17.648], [-6.932, 14.072, 17.582], [0.603, 0.528, 18.371], [-2.353, 3.533, 18.415], [-5.335, 6.528, 18.467], [-8.39, 9.564, 18.425], [2.605, 2.53, 18.36], [-0.355, 5.544, 18.423], [-3.328, 8.533, 18.464], [-6.397, 11.551, 18.417], [0.117, 3.06, 19.211], [-2.848, 6.015, 19.244], [-5.833, 9.036, 19.309], [-8.933, 12.068, 19.212], [2.119, 5.076, 20.722], [-0.859, 8.017, 20.786], [-3.817, 11.054, 20.731], [-6.895, 14.05, 20.666], [1.518, 1.489, 20.631], [-1.278, 4.644, 20.739], [-4.258, 7.499, 20.753], [-7.4, 10.572, 20.665]]}, "structure_relaxed_in_r2scan": {"lattice_angstrom": [[4.013, 4.013, 0.0], [-12.04, 12.04, 0.0], [4.737, -1.84, 38.629]], "species": ["Zn", "Zn", "Zn", "Zn", "Zn", "Zn", "Zn", "Zn", "Zn", "Zn", "Zn", "Zn", "Zn", "Zn", "Zn", "Zn", "Zn", "La", "Ge", "Ge", "La", "Ge", "La", "Ge", "La", "Zn", "Zn", "Ge", "Zn", "La", "Ge", "La", "Ge", "Ge", "Ge", "Ge", "Ge", "Ge", "Ge", "Ge", "Ge", "Ge", "Ge", "Ge", "Ge", "Ge", "Ge", "Ge", "Ge", "Ge", "Ge", "Ge", "Ge", "Ge", "Ge", "Ge", "Ge", "Ge", "Ge", "Ge", "Ge", "Ge", "Ge", "Ge", "Ge", "Ge", "Ge", "Ge", "Ge", "Ge", "Ge", "Ge", "Ge", "Ge", "Ge", "Ge", "Ge", "Ge", "Ge", "Ge", "Ge", "Ge", "Ge", "Ge", "Ge", "Ge", "Ge", "Ge", "Ge", "Ge", "Ge", "Ge", "Ge", "Ge", "Ge", "Ge", "Ge", "Ge", "Ge", "Ge", "Ge", "Ge", "Ge", "Ge", "Ge", "Ge", "Ge", "Ge", "Ge", "Ge", "La", "Ge", "Ge", "Ge", "Ge", "Ge", "Ge", "Ge", "Ge", "Ge", "Zn", "Zn", "La", "La", "La", "Zn", "La", "Zn", "Zn", "Zn", "Zn", "Zn", "Zn", "Zn", "Zn", "Zn", "Zn", "Zn", "Zn", "Zn", "Zn", "Zn", "Zn", "Zn", "Zn", "Zn", "La", "La", "La", "La", "Zn", "Zn", "Zn", "Zn", "Zn", "Zn", "Zn", "Zn", "Zn", "Zn", "Zn", "Zn", "Zn", "Zn", "Zn", "Zn", "Zn", "Zn", "Zn", "Zn", "La", "La", "La", "La", "Zn", "Zn", "Zn", "Zn"], "cartesian_positions_angstrom": [[-10.582, 10.879, -16.537], [-1.704, 1.831, -16.548], [-4.674, 4.812, -16.34], [-7.597, 7.841, -16.231], [-3.159, 9.296, -16.045], [-2.006, 4.392, -16.099], [0.937, 1.466, -15.955], [-0.262, 6.303, -15.806], [-6.088, 12.37, -15.771], [2.968, 3.391, -15.764], [-8.034, 10.395, -15.685], [-5.076, 7.507, -15.534], [-8.859, 13.012, -14.74], [0.612, 3.844, -14.712], [-3.261, 5.91, -14.548], [-5.027, 10.042, -14.491], [0.773, 1.557, -13.479], [-10.336, 10.571, -13.425], [-0.991, 5.504, -13.474], [-7.035, 11.482, -13.484], [-2.092, 2.617, -13.503], [2.873, 3.749, -13.268], [-1.966, 8.493, -13.279], [-4.79, 7.288, -12.932], [-7.526, 8.452, -12.926], [-9.231, 13.502, -12.133], [-4.517, 9.489, -11.709], [-0.089, 6.895, -11.22], [-4.015, 5.578, -11.157], [0.425, 3.835, -11.174], [-8.484, 11.038, -10.969], [-11.745, 12.172, -10.645], [-7.112, 13.227, -10.484], [-2.361, 9.894, -10.247], [-1.923, 2.214, -9.99], [-6.281, 9.925, -10.041], [-2.054, 6.125, -9.922], [-9.574, 14.017, -9.582], [-6.143, 7.869, -8.707], [-6.064, 11.908, -8.604], [-2.131, 8.11, -8.525], [-1.978, 4.124, -8.466], [-9.796, 11.812, -8.468], [2.06, 4.172, -8.387], [-4.043, 12.014, -7.178], [-4.147, 8.009, -7.157], [-0.067, 8.107, -7.127], [-11.895, 12.076, -7.082], [0.006, 4.044, -7.028], [-7.915, 11.973, -6.993], [-8.014, 9.955, -5.654], [-8.018, 14.045, -5.681], [-4.024, 6.056, -5.673], [-4.054, 10.022, -5.718], [0.026, 2.019, -5.651], [0.002, 6.09, -5.682], [-2.007, 10.033, -4.257], [-6.02, 10.033, -4.257], [2.007, 6.02, -4.257], [-2.007, 6.02, -4.257], [-6.02, 14.047, -4.257], [2.007, 2.007, -4.257], [-6.02, 8.027, -2.838], [-6.02, 12.04, -2.838], [-2.007, 4.013, -2.838], [-2.007, 8.027, -2.838], [-10.033, 12.04, -2.838], [2.007, 4.013, -2.838], [0.0, 8.027, -1.419], [-4.013, 8.027, -1.419], [4.013, 4.013, -1.419], [0.0, 4.013, -1.419], [-4.013, 12.04, -1.419], [-8.027, 12.04, -1.419], [-4.013, 6.02, 0.0], [-4.013, 10.033, 0.0], [0.0, 2.007, 0.0], [0.0, 6.02, 0.0], [-8.027, 10.033, 0.0], [-8.027, 14.047, 0.0], [2.007, 6.02, 1.419], [-2.007, 6.02, 1.419], [-6.02, 14.047, 1.419], [2.007, 2.007, 1.419], [-2.007, 10.033, 1.419], [-6.02, 10.033, 1.419], [-2.007, 4.013, 2.838], [-2.007, 8.027, 2.838], [-10.033, 12.04, 2.838], [2.007, 4.013, 2.838], [-6.02, 8.027, 2.838], [-6.02, 12.04, 2.838], [4.013, 4.013, 4.257], [0.0, 4.013, 4.257], [-4.013, 12.04, 4.257], [-8.027, 12.04, 4.257], [0.0, 8.027, 4.257], [-4.013, 8.027, 4.257], [-0.039, 1.997, 5.728], [-0.047, 5.97, 5.691], [-7.909, 10.07, 5.656], [-8.039, 14.04, 5.595], [-3.985, 6.008, 5.699], [-4.026, 10.101, 5.796], [-5.988, 11.173, 7.096], [2.053, 1.901, 7.069], [-1.942, 9.887, 7.158], [-2.033, 5.706, 7.175], [-2.1, 1.879, 7.171], [-10.004, 9.71, 6.868], [-7.282, 9.006, 8.73], [-1.644, 7.776, 8.442], [-10.041, 11.767, 8.324], [1.927, 3.84, 8.564], [-6.028, 11.631, 9.733], [-2.431, 3.772, 8.891], [-3.843, 8.718, 9.532], [-5.651, 6.605, 9.592], [0.1, 0.371, 9.678], [-8.459, 12.11, 10.157], [-3.054, 6.181, 10.032], [0.014, 3.047, 9.914], [-6.684, 14.188, 11.514], [-0.902, 8.084, 11.447], [-3.94, 10.865, 11.73], [-1.428, 4.605, 11.419], [2.0, 5.124, 11.497], [-7.31, 10.42, 11.674], [1.625, 1.603, 11.556], [-4.415, 7.618, 11.786], [-8.779, 12.21, 13.048], [0.06, 3.085, 12.972], [-2.874, 5.996, 13.059], [-6.028, 8.93, 13.189], [2.64, 2.629, 13.769], [-0.416, 5.542, 13.875], [-3.406, 8.522, 14.05], [-6.361, 11.546, 13.902], [0.662, 0.578, 13.871], [-2.43, 3.533, 13.717], [-5.398, 6.469, 13.865], [-8.433, 9.599, 13.945], [2.119, 5.079, 14.59], [-0.85, 8.048, 14.658], [-3.836, 11.12, 14.77], [-6.944, 14.063, 14.643], [0.107, 3.05, 16.099], [-2.864, 6.041, 16.167], [-5.832, 9.09, 16.208], [-8.949, 12.082, 16.108], [3.629, 3.582, 16.088], [0.603, 6.536, 16.116], [-2.357, 9.534, 16.196], [-5.42, 12.585, 16.169], [2.109, 5.05, 17.574], [-0.851, 8.05, 17.645], [-3.85, 11.111, 17.623], [-6.935, 14.086, 17.575], [0.584, 0.533, 18.36], [-2.376, 3.53, 18.36], [-5.375, 6.543, 18.436], [-8.407, 9.575, 18.419], [2.591, 2.527, 18.342], [-0.383, 5.565, 18.438], [-3.349, 8.547, 18.474], [-6.419, 11.564, 18.378], [0.078, 3.052, 19.206], [-2.91, 5.98, 19.256], [-5.869, 9.043, 19.259], [-8.969, 12.044, 19.187], [2.096, 5.054, 20.671], [-0.924, 7.999, 20.746], [-3.845, 11.061, 20.695], [-6.95, 14.038, 20.629], [1.497, 1.491, 20.611], [-1.285, 4.639, 20.71], [-4.3, 7.527, 20.726], [-7.396, 10.586, 20.638]]}}, {"contact_face": "(0001)", "contact_strains_percent": [4.6, 0.7], "area_angstrom2": 80.5, "formula": "Ge85La15Zn51", "electron_barrier_eV": 0.3, "hole_barrier_eV": 0.35, "interface_energy_J_per_m2": 0.47, "k_mesh": [6, 2, 1], "largest_force_eV_per_angstrom": 0.044, "relaxation_settled": true, "thickest_mixed_layer_angstrom": 1.4, "contact_atoms": 66, "contact_atoms_over_3.6_angstrom_from_the_semiconductors": 45, "structure_from_the_learned_potential": {"lattice_angstrom": [[4.013, 4.013, 0.0], [-12.04, 8.027, 0.0], [1.827, -4.334, 39.88]], "species": ["Zn", "Zn", "Zn", "Zn", "Zn", "Zn", "Zn", "Zn", "Zn", "La", "Zn", "La", "Zn", "Zn", "Zn", "La", "Zn", "Zn", "Ge", "Ge", "Ge", "Ge", "Ge", "La", "Ge", "Ge", "Ge", "Ge", "Ge", "Ge", "Ge", "Ge", "Ge", "Ge", "Ge", "Ge", "Ge", "Ge", "Ge", "Ge", "Ge", "Ge", "Ge", "Ge", "Ge", "Ge", "Ge", "Ge", "Ge", "Ge", "Ge", "Ge", "Ge", "Ge", "Ge", "Ge", "Ge", "Ge", "Ge", "Ge", "Ge", "Ge", "Ge", "Ge", "Ge", "Ge", "Ge", "Ge", "Ge", "Ge", "Ge", "Ge", "Ge", "Ge", "Ge", "Ge", "Ge", "Ge", "Ge", "Ge", "Ge", "Ge", "Ge", "Ge", "Ge", "Ge", "Ge", "Ge", "Ge", "Ge", "Ge", "Ge", "Ge", "Ge", "Ge", "Ge", "Ge", "Ge", "Ge", "La", "Ge", "La", "Ge", "Ge", "Ge", "Ge", "La", "Zn", "Zn", "Zn", "Zn", "Zn", "Zn", "La", "La", "Zn", "Zn", "Zn", "Zn", "Zn", "Zn", "Zn", "Zn", "Zn", "La", "La", "La", "Zn", "Zn", "Zn", "Zn", "Zn", "Zn", "Zn", "Zn", "Zn", "Zn", "Zn", "Zn", "Zn", "Zn", "Zn", "La", "La", "La", "Zn", "Zn", "Zn", "Zn", "Zn", "Zn"], "cartesian_positions_angstrom": [[-3.171, 3.856, -14.354], [-6.586, 7.018, -14.301], [-3.881, 6.472, -14.288], [0.069, 0.553, -14.257], [1.96, 2.524, -14.208], [-4.587, 9.136, -14.221], [-1.136, 5.783, -14.21], [-9.448, 7.622, -14.164], [1.462, 5.144, -14.189], [-7.566, 9.564, -12.492], [-4.951, 7.581, -12.266], [-5.969, 4.441, -12.252], [-2.803, 5.322, -12.253], [-3.409, 2.581, -12.241], [2.808, 4.298, -12.056], [-0.271, 3.33, -11.995], [-10.601, 8.646, -12.033], [-8.748, 6.41, -11.856], [-6.683, 6.897, -10.644], [-1.0, 5.951, -10.219], [-9.535, 10.098, -10.093], [-2.278, 1.769, -10.053], [-6.525, 10.357, -9.882], [-4.008, 6.099, -9.43], [-5.89, 3.983, -8.73], [-1.806, 3.898, -8.743], [-6.198, 8.282, -8.617], [2.033, 3.915, -8.517], [-10.044, 8.243, -8.48], [-3.903, 3.943, -7.179], [-4.015, 8.091, -7.183], [0.031, 3.917, -7.113], [0.003, 0.079, -7.075], [-8.067, 8.056, -7.064], [-0.012, 2.01, -5.622], [-8.023, 6.033, -5.682], [-8.025, 10.074, -5.676], [0.017, 5.97, -5.715], [-4.01, 6.015, -5.746], [-6.02, 10.033, -4.257], [-2.007, 6.02, -4.257], [-6.02, 6.02, -4.257], [2.007, 2.007, -4.257], [-2.007, 2.007, -4.257], [-10.033, 8.027, -2.838], [-2.007, 8.027, -2.838], [-6.02, 8.027, -2.838], [2.007, 4.013, -2.838], [-2.007, 4.013, -2.838], [-4.013, 8.027, -1.419], [0.0, 4.013, -1.419], [-4.013, 4.013, -1.419], [-8.027, 8.027, -1.419], [4.013, 4.013, -1.419], [-8.027, 6.02, 0.0], [0.0, 6.02, 0.0], [-4.013, 6.02, 0.0], [-8.027, 10.033, 0.0], [0.0, 2.007, 0.0], [-2.007, 6.02, 1.419], [2.007, 2.007, 1.419], [-2.007, 2.007, 1.419], [-6.02, 6.02, 1.419], [-6.02, 10.033, 1.419], [-2.007, 8.027, 2.838], [2.007, 4.013, 2.838], [-2.007, 4.013, 2.838], [-6.02, 8.027, 2.838], [-10.033, 8.027, 2.838], [0.0, 4.013, 4.257], [-8.027, 8.027, 4.257], [4.013, 4.013, 4.257], [-4.013, 4.013, 4.257], [-4.013, 8.027, 4.257], [-0.01, 6.022, 5.694], [-8.042, 10.033, 5.678], [-0.026, 2.008, 5.68], [-3.998, 6.01, 5.691], [-8.011, 6.023, 5.672], [-6.013, 10.07, 7.072], [1.979, 2.012, 7.094], [-6.01, 5.969, 7.106], [-2.024, 2.026, 7.128], [-2.005, 5.987, 7.151], [-5.99, 8.035, 8.442], [1.955, 4.015, 8.512], [-10.108, 8.047, 8.537], [-5.955, 3.971, 8.594], [-1.968, 3.992, 8.625], [-8.01, 8.145, 9.819], [-4.029, 7.889, 9.928], [-0.112, 0.064, 9.979], [0.053, 3.962, 10.064], [-3.953, 3.856, 10.083], [-8.027, 6.076, 11.188], [-8.157, 10.1, 11.386], [-0.059, 1.994, 11.538], [-4.17, 5.802, 11.597], [-0.04, 5.834, 11.631], [-6.084, 8.03, 12.498], [-10.006, 7.008, 12.509], [-2.104, 7.742, 12.632], [-10.07, 9.532, 12.879], [-2.033, 2.131, 13.092], [-2.956, 4.663, 13.621], [-7.911, 6.074, 13.928], [-0.231, 3.99, 15.014], [-1.192, 0.905, 15.237], [-9.678, 10.108, 15.279], [-4.564, 8.294, 15.426], [-3.516, 3.01, 15.428], [-7.458, 8.02, 15.447], [-2.316, 6.383, 15.463], [-6.575, 11.022, 15.484], [-5.432, 5.442, 15.749], [0.553, 1.606, 17.221], [-2.061, 2.17, 17.339], [-8.753, 8.913, 17.395], [2.532, 3.527, 17.37], [-2.682, 4.736, 17.438], [-8.107, 6.183, 17.452], [-3.424, 7.458, 17.536], [-6.045, 8.223, 17.552], [-0.799, 6.716, 17.55], [-0.064, 4.134, 19.487], [-6.772, 10.882, 19.484], [-5.429, 5.473, 19.59], [-3.152, 3.198, 19.472], [-9.882, 9.948, 19.416], [-4.51, 8.62, 19.552], [-0.972, 1.068, 19.398], [-7.689, 7.77, 19.49], [-2.347, 6.344, 19.553], [2.61, 3.494, 21.498], [-8.13, 6.186, 21.554], [-2.739, 4.783, 21.541], [-2.062, 2.123, 21.504], [-8.78, 8.869, 21.515], [-3.43, 7.486, 21.572], [-0.738, 6.796, 21.555], [0.613, 1.49, 21.489], [-6.111, 8.186, 21.559], [-0.048, 4.15, 23.555], [-6.758, 10.853, 23.546], [-5.458, 5.477, 23.498], [-3.162, 3.248, 23.563], [-9.847, 9.915, 23.581], [-4.504, 8.582, 23.63], [-0.933, 1.088, 23.542], [-7.697, 7.758, 23.592], [-2.369, 6.373, 23.619]]}, "structure_relaxed_in_r2scan": {"lattice_angstrom": [[4.013, 4.013, 0.0], [-12.04, 8.027, 0.0], [1.83, -4.382, 39.951]], "species": ["Zn", "Zn", "Zn", "Zn", "Zn", "Zn", "Zn", "Zn", "Zn", "La", "Zn", "La", "Zn", "Zn", "Zn", "La", "Zn", "Zn", "Ge", "Ge", "Ge", "Ge", "Ge", "La", "Ge", "Ge", "Ge", "Ge", "Ge", "Ge", "Ge", "Ge", "Ge", "Ge", "Ge", "Ge", "Ge", "Ge", "Ge", "Ge", "Ge", "Ge", "Ge", "Ge", "Ge", "Ge", "Ge", "Ge", "Ge", "Ge", "Ge", "Ge", "Ge", "Ge", "Ge", "Ge", "Ge", "Ge", "Ge", "Ge", "Ge", "Ge", "Ge", "Ge", "Ge", "Ge", "Ge", "Ge", "Ge", "Ge", "Ge", "Ge", "Ge", "Ge", "Ge", "Ge", "Ge", "Ge", "Ge", "Ge", "Ge", "Ge", "Ge", "Ge", "Ge", "Ge", "Ge", "Ge", "Ge", "Ge", "Ge", "Ge", "Ge", "Ge", "Ge", "Ge", "Ge", "Ge", "Ge", "La", "Ge", "La", "Ge", "Ge", "Ge", "Ge", "La", "Zn", "Zn", "Zn", "Zn", "Zn", "Zn", "La", "La", "Zn", "Zn", "Zn", "Zn", "Zn", "Zn", "Zn", "Zn", "Zn", "La", "La", "La", "Zn", "Zn", "Zn", "Zn", "Zn", "Zn", "Zn", "Zn", "Zn", "Zn", "Zn", "Zn", "Zn", "Zn", "Zn", "La", "La", "La", "Zn", "Zn", "Zn", "Zn", "Zn", "Zn"], "cartesian_positions_angstrom": [[-3.174, 3.885, -14.414], [-6.605, 7.07, -14.365], [-3.902, 6.506, -14.332], [0.076, 0.544, -14.327], [1.947, 2.524, -14.23], [-4.563, 9.179, -14.24], [-1.166, 5.811, -14.238], [-9.451, 7.692, -14.194], [1.446, 5.181, -14.198], [-7.544, 9.61, -12.49], [-5.04, 7.625, -12.326], [-6.032, 4.478, -12.25], [-2.883, 5.346, -12.307], [-3.476, 2.638, -12.256], [2.79, 4.31, -12.106], [-0.358, 3.35, -12.088], [-10.598, 8.719, -12.064], [-8.774, 6.538, -11.837], [-6.704, 6.938, -10.638], [-1.037, 5.976, -10.085], [-9.447, 10.06, -10.028], [-2.418, 1.86, -9.994], [-6.532, 10.365, -9.848], [-4.085, 6.079, -9.536], [-5.909, 3.974, -8.647], [-1.871, 3.911, -8.634], [-6.174, 8.3, -8.601], [2.043, 3.934, -8.551], [-10.031, 8.235, -8.456], [-3.946, 3.949, -7.104], [-4.007, 8.039, -7.146], [0.056, 3.908, -7.106], [-0.001, 0.082, -7.075], [-8.045, 8.041, -7.053], [-0.012, 2.003, -5.61], [-8.019, 6.02, -5.681], [-8.024, 10.069, -5.679], [0.024, 5.949, -5.7], [-4.015, 6.009, -5.7], [-6.02, 10.033, -4.257], [-2.007, 6.02, -4.257], [-6.02, 6.02, -4.257], [2.007, 2.007, -4.257], [-2.007, 2.007, -4.257], [-10.033, 8.027, -2.838], [-2.007, 8.027, -2.838], [-6.02, 8.027, -2.838], [2.007, 4.013, -2.838], [-2.007, 4.013, -2.838], [-4.013, 8.027, -1.419], [0.0, 4.013, -1.419], [-4.013, 4.013, -1.419], [-8.027, 8.027, -1.419], [4.013, 4.013, -1.419], [-8.027, 6.02, 0.0], [0.0, 6.02, 0.0], [-4.013, 6.02, 0.0], [-8.027, 10.033, 0.0], [0.0, 2.007, 0.0], [-2.007, 6.02, 1.419], [2.007, 2.007, 1.419], [-2.007, 2.007, 1.419], [-6.02, 6.02, 1.419], [-6.02, 10.033, 1.419], [-2.007, 8.027, 2.838], [2.007, 4.013, 2.838], [-2.007, 4.013, 2.838], [-6.02, 8.027, 2.838], [-10.033, 8.027, 2.838], [0.0, 4.013, 4.257], [-8.027, 8.027, 4.257], [4.013, 4.013, 4.257], [-4.013, 4.013, 4.257], [-4.013, 8.027, 4.257], [-0.0, 6.027, 5.682], [-8.042, 10.028, 5.668], [-0.016, 2.007, 5.672], [-3.99, 6.011, 5.677], [-8.011, 6.023, 5.664], [-6.013, 10.059, 7.054], [1.99, 2.013, 7.085], [-6.001, 5.978, 7.083], [-2.012, 2.035, 7.112], [-1.998, 5.986, 7.123], [-5.983, 8.026, 8.419], [1.974, 4.024, 8.482], [-10.107, 8.029, 8.508], [-5.927, 3.982, 8.537], [-1.949, 4.008, 8.604], [-8.011, 8.111, 9.778], [-3.995, 7.923, 9.878], [-0.097, 0.072, 9.948], [0.082, 4.001, 10.033], [-3.947, 3.871, 10.028], [-8.073, 6.075, 11.2], [-8.173, 10.071, 11.305], [-0.024, 2.019, 11.486], [-4.237, 5.872, 11.467], [-0.025, 5.861, 11.628], [-6.133, 8.062, 12.52], [-10.071, 6.997, 12.456], [-2.089, 7.749, 12.62], [-10.038, 9.497, 12.834], [-1.998, 2.224, 13.052], [-3.0, 4.73, 13.546], [-7.856, 6.042, 13.889], [-0.299, 4.025, 15.146], [-1.203, 0.897, 15.218], [-9.687, 10.14, 15.241], [-4.582, 8.402, 15.495], [-3.548, 3.055, 15.425], [-7.441, 7.983, 15.463], [-2.334, 6.398, 15.462], [-6.544, 11.028, 15.462], [-5.421, 5.465, 15.756], [0.565, 1.558, 17.267], [-2.089, 2.147, 17.336], [-8.758, 8.925, 17.386], [2.585, 3.52, 17.396], [-2.677, 4.729, 17.443], [-8.112, 6.192, 17.481], [-3.422, 7.454, 17.554], [-6.054, 8.203, 17.593], [-0.821, 6.715, 17.567], [-0.076, 4.107, 19.489], [-6.781, 10.897, 19.467], [-5.44, 5.454, 19.57], [-3.165, 3.169, 19.482], [-9.873, 9.954, 19.428], [-4.53, 8.624, 19.572], [-1.017, 1.078, 19.416], [-7.697, 7.773, 19.505], [-2.337, 6.326, 19.57], [2.612, 3.486, 21.509], [-8.105, 6.17, 21.581], [-2.774, 4.778, 21.555], [-2.061, 2.126, 21.536], [-8.798, 8.862, 21.537], [-3.436, 7.469, 21.588], [-0.75, 6.785, 21.593], [0.606, 1.488, 21.512], [-6.13, 8.153, 21.57], [-0.034, 4.143, 23.624], [-6.744, 10.841, 23.605], [-5.523, 5.464, 23.581], [-3.161, 3.272, 23.582], [-9.841, 9.894, 23.611], [-4.543, 8.542, 23.63], [-0.933, 1.068, 23.56], [-7.725, 7.783, 23.631], [-2.406, 6.333, 23.646]]}}], "notes_on_the_results": {"notes": ["the chemical potentials given are in the middle of the range that the two crystals allow; the search could add or remove atoms at those, as if from a reservoir, and the interface energy includes what that gained; had the two crystals been their only source, with pure elements left over, the same cells would give about 0.9 J/m², or less if those elements reacted in turn", "at electron barriers under 0.28 eV the Fermi level is inside r²SCAN's own conduction band, whose electrons may hold the barrier up", "at hole barriers under 0.02 eV the Fermi level is inside r²SCAN's own valence band, whose holes may hold the barrier up", "in 2 of its 3 cells the two crystals have mixed, so the interface isn't abrupt: the barrier there is that of the mixed layer found, and not of the contact's own crystal and face, and the interface energy includes the heat of that reaction, as far as this thin cell and short search let it go"]}, "run_times": ["structure search with the learned potential PET-MAD, 3 runs (145 to 178 atoms): 618 to 970 s each on 16 vCPUs (AMD EPYC).", "r²SCAN relaxation in our DFT code, 2 runs (145 to 151 atoms): 222 to 266 s each on 16 vCPUs (AMD EPYC).", "r²SCAN single point in our DFT code (145 atoms): 300 s on 60 vCPUs (AMD EPYC).", "r²SCAN relaxation in our DFT code (178 atoms): 277 s on 60 vCPUs (AMD EPYC).", "r²SCAN single point in our DFT code, 2 runs (151 to 178 atoms): 141 to 307 s each on 60 vCPUs (AMD EPYC)."]}